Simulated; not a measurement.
{"formula": "La2Zr2O7", "space_group": "Fd-3m", "property": "orbital make-up of the electronic states", "method": {"name": "r²SCAN, with Löwdin's projections of the states", "program": "our DFT code", "known_error": "In our tests on 61 crystals, our DFT code and VASP agreed within 0.05 eV on a centre and 1 point on a share nine times in ten, but another choice of orbitals often changes a share by 10 to 60% of itself, and typically moves a centre by 0.1 eV, or by 0.3 for an early metal's d and 0.7 for a metal's p."}, "notes": ["Our DFT code projects the states on free atoms' orbitals, made orthogonal by Löwdin's method, and our own script averages over energy, so counts and shares are approximate.", "A shell's centre is the mean energy of the middle 80% of its filled states, over all its element's atoms, and its marks are the means around their 10% and 90% points. Its count includes its share of the bonds, so a formally empty shell has one too.", "What a shell has below the lowest energy that is counted, as in the 2s bands of N, O and F, is left out, so its count can be short.", "Energies are from the valence-band top, and states are counted down to −12 eV. A shell may have gaps between its marks, so its centre is a mean and needn't be a level. Weight in a distant band can pull a mark far out, and the centre too.", "The shares of the highest filled and the lowest empty state are means over any states that are degenerate with them. Those within 0.3 eV can differ, since a flatter band nearby can outweigh that state.", "The rest of the states lies in shells that aren't named, such as most elements' outer s, or in no orbital, as between the atoms. Most metals' empty p shells aren't projected on, so their neighbours' counts and shares take in part of that weight.", "The d shell of La is wide enough to take in part of the neighbours' states, so its weight in the filled states can be too high.", "The f shell of La is empty in the free atom, so its count is mixed in from other states, and its weight in the filled states depends much on the projection.", "r²SCAN puts the empty f levels of La too low, so their share of the lowest empty states can be too high.", "The remaining notes are on the crystal's structure and ground state.", "The gap in r²SCAN is typically 20 to 30% too narrow, by our tests."], "caution": "The crystal's structure or ground state is in some doubt; see the notes after the results.", "values": {"filled_shells": {"La 5d": {"electrons_per_atom": 1.1, "centre_eV": -2.25, "lower_mark_eV": -3.2, "upper_mark_eV": -0.9}, "La 4f": {"electrons_per_atom": 0.2, "centre_eV": -1.23, "lower_mark_eV": -2.6, "upper_mark_eV": -0.4}, "Zr 4d": {"electrons_per_atom": 1.7, "centre_eV": -2.63, "lower_mark_eV": -3.4, "upper_mark_eV": -1.1}, "O 2p": {"electrons_per_atom": 4.9, "centre_eV": -1.63, "lower_mark_eV": -3.1, "upper_mark_eV": -0.4}}, "shares_within_0.3_eV_of_the_valence_band_top_percent": {"O 2p": 95, "La 4f": 1, "La 5d": 1, "Zr 4d": 1, "the rest": 2}, "shares_within_0.3_eV_of_the_conduction_band_bottom_percent": {"Zr 4d": 44, "La 4f": 21, "La 5d": 16, "O 2p": 12, "the rest": 7}, "shares_of_the_highest_filled_state_percent": {"O 2p": 97, "La 4f": 1, "the rest": 3}, "shares_of_the_lowest_empty_state_percent": {"Zr 4d": 57, "O 2p": 19, "La 5d": 1, "the rest": 23}}, "structure": {"origin_choice": 2, "cell": {"a": 10.814}, "sites": [["La", "16c", 0, 0, 0], ["Zr", "16d", 0.5, 0.5, 0.5], ["O", "8a", 0.125, 0.125, 0.125], ["O", "48f", 0.4184, 0.125, 0.125]], "relaxed_in": "r²SCAN", "starting_structure": "a measured one from the Crystallography Open Database"}, "ground_state": {"method": "r²SCAN", "program": "our DFT code", "energy_above_hull_meV_per_atom": 0, "magnetic_order": "none"}, "notes_on_the_results": {"notes": ["The remaining notes are on the crystal's structure and ground state.", "Learned potentials relaxed some other structures of this formula and put them higher, and DFT didn't calculate them, so one may still be lower."]}, "run_times": {"this_property": ["Our DFT code, r²SCAN single point with density of states (22 atoms, 4×4×4 k-mesh, 9×9×9 k-mesh for the density of states): 8 s on 16 vCPUs (AMD EPYC)."]}}